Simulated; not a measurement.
{"formula": "PbYAgS3", "space_group": "C2/m", "property": "spin–orbit splittings at the band edges", "method": {"name": "r²SCAN with spin–orbit coupling", "program": "dft", "known_error": "In our tests on 11 semiconductors with no atom heavier than tellurium, r²SCAN's split-off energies were typically 5% under the measured ones (in Carrier and Wei, arXiv:cond-mat/0403409), while its gaps are usually too narrow, and its spin splittings have had only one test against measurement (Sakano et al., arXiv:1205.3005)."}, "notes": ["The bands, and so the gap, were made self-consistent with spin–orbit coupling, with no atom moved.", "The crystal has an inversion, which with time reversal keeps every level twofold, so no band's spins are split.", "Coordinates of k are in the reciprocal axes of the conventional cell.", "The remaining notes are on the crystal's structure and ground state.", "r²SCAN puts Cu's and Ag's filled d levels too high, so such a compound's gap is typically 0.6 to 1.1 eV too narrow, and can close.", "With spin–orbit coupling a gap in r²SCAN is usually too narrow, so it needn't be nearer the real one than the gap without."], "caution": "Some of these results are doubtful; see the notes after them.", "structure": {"cell": {"a": 17.318, "b": 3.947, "c": 8.381, "beta": 103.88}, "sites": [["Ag", "4i", 0.0217, 0, 0.7124], ["Pb", "4i", 0.3667, 0, 0.9282], ["Y", "4i", 0.3358, 0, 0.4132], ["S", "2a", 0, 0, 0], ["S", "2d", 0, 0.5, 0.5], ["S", "4i", 0.1723, 0, 0.3607], ["S", "4i", 0.1802, 0, 0.8185]], "relaxed_in": "r²SCAN", "starting_structure": "a calculated one from the Open Quantum Materials Database"}, "values": {"r²SCAN_gap_without_the_coupling_eV": 1.43, "r²SCAN_gap_with_the_coupling_eV": 1.24, "valence_top_at": "Γ", "conduction_bottom_at": "zone-boundary point k = (1, 0, 0)", "valence_spin_splitting_meV": 0, "valence_spin_splitting_coefficient_α_eV_Å": 0, "conduction_spin_splitting_meV": 0, "conduction_spin_splitting_coefficient_α_eV_Å": 0}, "ground_state": {"method": "r²SCAN", "program": "dft", "energy_above_hull_meV_per_atom": 23, "magnetic_order": "none"}, "notes_on_the_results": {"notes": ["Without the coupling, the conduction edge at the zone-boundary point k = (1, 0, 0) has three levels within 1.01 eV. With it, the second pair of levels there lies 819 meV higher than the first, and the third 1.16 eV higher. The closest fit to one threefold level has a split-off energy of 527 meV. That doesn't count as a value, since levels so far apart may be unrelated, and fit by chance.", "Without the coupling, the valence edge isn't a threefold level that lies clear of the other bands, so it gets no split-off energy."]}, "run_times": {"this_property": ["r²SCAN+SOC single point with band energies (12 atoms, 36 k-points, with a search for the band edges over many further k-points): 11 s on 16 vCPUs (Intel Xeon)."]}}